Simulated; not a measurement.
{"formula": "PdNF", "space_group": "P-1", "property": "orbital make-up of the electronic states", "method": {"name": "r²SCAN+rVV10, with Löwdin's projections of the states", "program": "our DFT code", "known_error": "In our tests on 61 crystals, our DFT code and VASP agreed within 0.05 eV on a centre and 1 point on a share nine times in ten, but another choice of orbitals often changes a share by 10 to 60% of itself, and typically moves a centre by 0.1 eV, or by 0.3 for an early metal's d and 0.7 for a metal's p."}, "notes": ["Our DFT code projects the states on free atoms' orbitals, made orthogonal by Löwdin's method, and our own script averages over energy, so counts and shares are approximate.", "A shell's centre is the mean energy of the middle 80% of its filled states, over all its element's atoms, and its marks are the means around their 10% and 90% points. Its count includes its share of the bonds, so a formally empty shell has one too.", "What a shell has below the lowest energy that is counted, as in the 2s bands of N, O and F, is left out, so its count can be short.", "Energies are from the Fermi level, and states are counted down to −12 eV. A shell may have gaps between its marks, so its centre is a mean and needn't be a level. Weight in a distant band can pull a mark far out, and the centre too.", "Densities of states are of both spins, and are converged to about 5%, except beside narrow peaks and in dips. Those at the Fermi level are averaged over about 0.1 eV, so beside a steep edge they take in its tail.", "The rest of the states lies in shells that aren't named, such as most elements' outer s, or in no orbital, as between the atoms. Most metals' empty p shells aren't projected on, so their neighbours' counts and shares take in part of that weight."], "structure": {"cell": {"a": 3.085, "b": 5.086, "c": 5.495, "alpha": 83.25, "beta": 75.62, "gamma": 78.21}, "sites": [["Pd", "2i", 0.2125, 0.2888, 0.099], ["N", "2i", 0.0389, 0.4538, 0.4086], ["F", "2i", 0.419, 0.1053, 0.7792]], "relaxed_in": "r²SCAN+rVV10", "starting_structure": "a calculated one from the Alexandria database"}, "values": {"filled_shells": {"Pd 4d": {"electrons_per_atom": 8.7, "centre_eV": -2.76, "lower_mark_eV": -5.8, "upper_mark_eV": -1.2}, "N 2p": {"electrons_per_atom": 2.8, "centre_eV": -7.94, "lower_mark_eV": -9.6, "upper_mark_eV": -3.8}, "F 2p": {"electrons_per_atom": 5.6, "centre_eV": -5.0, "lower_mark_eV": -6.2, "upper_mark_eV": -2.4}}, "states_at_the_fermi_level_per_eV_per_atom": 0.29, "mean_states_per_eV_per_atom_in_ranges_from_the_fermi_level": {"−1.5 to 0 eV": 0.38, "−0.3 to 0 eV": 0.2, "0 to 0.3 eV": 0.33, "0 to 1.5 eV": 0.23}, "shares_at_the_fermi_level_percent": {"Pd 4d": 71, "F 2p": 12, "N 2p": 3, "the rest": 14}, "states_at_the_fermi_level_per_eV_per_atom_of_its_element": {"Pd 4d": 0.62, "N 2p": 0.026, "F 2p": 0.1}}, "ground_state": {"method": "r²SCAN+rVV10", "program": "our DFT code", "energy_above_hull_meV_per_atom": 111, "magnetic_order": "none"}, "notes_on_the_results": {"notes": ["Within 1.5 eV of the Fermi level the density of states, per eV and atom and averaged over about 0.1 eV, is highest (0.80) at −1.25 eV. Within 1.5 eV of the Fermi level it is lowest (0.007) at +1.25 eV."]}, "run_times": {"this_property": ["Our DFT code, r²SCAN+rVV10 single point with density of states (6 atoms, 588 k-points, 3,718-point k-mesh for the density of states): 29 s on 16 vCPUs (AMD EPYC)."]}}